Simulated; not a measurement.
{"formula": "La2ZrN2Se2", "space_group": "I4/mmm", "property": "refractive index and optical absorption", "method": {"name": "r²SCAN by independent particles, moved to HSE06's gap, without excitons, local fields, phonons or spin–orbit coupling", "program": "dft", "known_error": "In our tests on 54 crystals with direct gaps over 1.2 eV, it missed the refractive index measured below the gap by 3% on average, while Abbe numbers were about a quarter too high, and absorption near the edge was often only half the measured."}, "notes": ["r²SCAN misplaces the f levels of La, so the transitions from or to them are unreliable.", "The onsets share the error of HSE06's gap. In our tests on 150 semiconductors to which it gave 1 to 4 eV, HSE06 missed the measured gap by 0.3 eV on average, and was up to about 1 eV too narrow in ionic ones."], "caution": "Some of these results are doubtful; see the notes after them.", "values": {"refractive_index_at_long_wavelengths": 2.86, "electronic_permittivity": 8.17, "refractive_index_at_589_nm": 3.11, "refractive_index_at_589_nm_by_polarisation": {"across c": 3.06, "along c": 3.22}, "birefringence_at_long_wavelengths": 0.024, "birefringence_at_589_nm": 0.153, "abbe_number": null, "onset_of_direct_absorption_at_1_per_μm_eV": 1.61, "onset_above_band_gap_eV": 0.05, "onset_of_direct_absorption_at_10_per_μm_eV": 2.89, "direct_absorption_at_589_nm_per_μm": 3.8, "efficiency_of_an_ideal_solar_cell_0.5_μm_thick_by_direct_absorption_percent": 29.0}, "structure": {"cell": {"a": 4.3, "c": 15.419}, "sites": [["La", "4e", 0, 0, 0.3863], ["Zr", "2a", 0, 0, 0], ["N", "4c", 0, 0.5, 0], ["Se", "4e", 0, 0, 0.1784]], "relaxed_in": "r²SCAN", "starting_structure": "a calculated one from the Alexandria database"}, "ground_state": {"method": "r²SCAN", "program": "dft", "energy_above_hull_meV_per_atom": 39, "magnetic_order": "none"}, "notes_on_the_results": {"notes": ["Every transition is moved up by 0.57 eV, which makes the least direct gap 1.56 eV, as in HSE06. That is also its band gap.", "The transition across r²SCAN's least direct gap, at Γ, is weak: its Kane energy 2|p|²/m is 0.88 eV, as a mean over polarisations (1.3 across c and 0.00 along c). That is summed over the 2 transitions within about 0.03 eV of the lowest. The first transition at that point whose mean Kane energy is 1 eV or more lies 0.75 eV higher.", "Some polarisation reaches 1 per μm at 1.59 eV, and at 1.96 eV all of them do, a spread of 0.37 eV. By axis, it is first reached at 1.59 eV across c and 1.96 eV along c.", "Up to 9 eV, the mean ε₂, smoothed by 0.1 eV, has peaks of 10 at 4.9 eV and 11 at 5.9 eV.", "Light of 589 nm lies above the direct gap, so the index there is the real part of a complex one, which we haven't tested and which can change fast with the wavelength. The mean index rises by 0.1510 from 656 to 486 nm, for an Abbe number of 14.0, which doesn't count, since the crystal absorbs at or near those wavelengths.", "Sunlight (AM1.5G) offers 26.8 mA/cm² above the band gap of 1.56 eV, of which a film 500 nm thick on a mirror, with no reflection at its front, absorbs 25.0. With only the radiative loss of a perfect absorber with that gap, a film's efficiency would be 29.0%.", "Spin–orbit coupling, which is left out, narrows the band gap by 0.07 eV, and may move the onsets by as much.", "The remaining notes are on the crystal's structure and ground state.", "At its size, the gap in r²SCAN is typically 20 to 40% too narrow, by our tests, and can be under half the real one."]}, "run_times": {"this_property": ["HSE06 single point with band energies (7 atoms, 147 k-points, bands at 2 k-points): 21 s on 16 vCPUs (AMD EPYC).", "r²SCAN single point with independent-particle optics (7 atoms, 243 k-points, 95 bands, k·p interpolation between the k-points): 35 s on 4 vCPUs (AMD EPYC).", "r²SCAN single point with independent-particle optics (7 atoms, 243 k-points, 1 k-point for the optics, 40 empty bands): 10 s on 4 vCPUs (AMD EPYC).", "Together these used 8.6 vCPU-minutes."]}}